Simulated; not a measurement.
{"formula": "BiCuSe2", "space_group": "Pnma", "property": "surface energy and band edges", "of": {"face": "(1 0 2)", "termination": "Se, with 2 Cu at 0.13 Å beneath it as cut"}, "method": {"name": "r²SCAN+rVV10 on a slab, with HSE06 for the band edges that are marked so", "program": "dft", "known_error": "In our tests on ten faces, ionisation energies were on average 0.4 eV off in HSE06 and 0.8 in r²SCAN, and up to 1.1 and 1.7 too low (MgO), and seven faces' affinities 0.3 and 0.4 eV off on average, and up to 0.9 and 1.2; the surface energy is untested."}, "notes": ["The cut breaks 7.5 Cu–Se (2.38 to 2.42 Å) and 5.0 Bi–Se (3.22 Å) bonds per nm², besides 5.0 Bi–Cu (3.39 Å) contacts, for the two new faces together.", "The slab is bare and stoichiometric. A learned potential (PET-OMat) chose its cut and starting positions, from which r²SCAN+rVV10 relaxed it, with its middle held. A reconstruction may have been missed.", "The remaining notes are on the crystal's structure and ground state.", "The ground state's band edges weren't searched for again with spin–orbit coupling, so its gap with that may be too wide. The ground state's two gaps alone don't show whether spin–orbit coupling has inverted the bands.", "r²SCAN+rVV10 puts Cu's and Ag's filled d levels too high, so such a compound's gap is typically 0.6 to 1.1 eV too narrow, and can close.", "With spin–orbit coupling a gap in r²SCAN+rVV10 is usually too narrow, unless the bands are inverted, so it needn't be nearer the real one than the gap without."], "caution": "Some of these results are doubtful; see the notes after them.", "values": {"surface_energy_J_per_m2": 0.49, "ionisation_energy_eV": 4.86, "electron_affinity_eV": 4.34, "ionisation_energy_hse06_eV": 5.23, "electron_affinity_hse06_eV": 4.23, "gap_at_face_eV": 0.52, "tensile_surface_stress_averaged_over_directions_N_per_m": -0.1, "outer_atoms_move_out_from_slab_middle_A": {"Se": 0.13}}, "structure": {"cell": {"a": 6.484, "b": 4.082, "c": 14.851}, "sites": [["Bi", "4c", 0.2299, 0.25, 0.0572], ["Cu", "4c", 0.2485, 0.25, 0.8289], ["Se", "4c", 0.1347, 0.25, 0.4002], ["Se", "4c", 0.3812, 0.25, 0.6774]], "relaxed_in": "r²SCAN+rVV10", "starting_structure": "a calculated one from the Open Quantum Materials Database", "slab": {"atoms": 80, "thickness_A": 24.4, "surface_cell": {"a": 4.08, "b": 19.72, "gamma": 90.0}}}, "ground_state": {"method": "r²SCAN+rVV10", "program": "dft", "energy_above_hull_meV_per_atom": 26, "magnetic_order": "none"}, "notes_on_the_results": {"notes": ["Those differ slightly, which adds to the error of any difference between the runs, and can by itself fail a check.", "Relaxing moves Cu atoms by up to 1.3 Å, so the values are of a face that has rearranged, and may no longer end as it was cut.", "The values leave out spin–orbit coupling, which takes the crystal's gap from 0.52 to 0.36 eV, and can move both band edges. If it inverts the bands, the real face may have states that cross the gap.", "The remaining notes are on the crystal's structure and ground state.", "Learned potentials relaxed some other structures of this formula and put them higher, and DFT didn't calculate them, so one may still be lower."]}, "run_times": {"this_property": ["The learned potential PET-OMat, first guess at the structure, which DFT may not use (16 atoms): 11 s on 4 vCPUs (AMD EPYC).", "The learned potential PET-OMat, screening and relaxations of candidate slabs, 3 runs (at most 128 atoms): from 86 s (1 face) to 6.0 min (14 faces) on 16 vCPUs (AMD EPYC), summing to 9.5 min.", "r²SCAN+rVV10 relaxation in a fixed cell, 6 runs (cell with vacuum): from 22 s (16 atoms, 24 k-points, 5 steps) to 6.1 min (80 atoms, 12 k-points, 6 steps) on 16 vCPUs, summing to 12 min.", "r²SCAN+rVV10 single point, 4 runs (16 atoms): from 24 s (12 k-points, cell with vacuum) to 46 s (98 k-points) on 4 vCPUs (Intel Xeon), summing to 2.6 min.", "r²SCAN+rVV10 single point, 8 runs: from 14 s (32 atoms, 8 k-points, cell with vacuum) to 1.8 min (80 atoms, 14 k-points, cell with vacuum) on 16 vCPUs, summing to 5.3 min.", "r²SCAN+rVV10 single point with band energies, 3 runs (cell with vacuum): from 43 s (32 atoms, 35 k-points, bands at 26 k-points) to 3.4 min (80 atoms, 14 k-points, bands at 15 k-points) on 16 vCPUs, summing to 5.5 min.", "r²SCAN+rVV10 single point with band energies (16 atoms, 64 k-points, bands at 1 k-point): 27 s on 4 vCPUs (Intel Xeon).", "HSE06 single point with band energies (16 atoms, 64 k-points, bands at 2 k-points): 58 s on 32 vCPUs (AMD EPYC).", "HSE06 single point (16 atoms, 64 k-points): 2.4 min on 32 vCPUs (AMD EPYC).", "HSE06 single point, 3 runs (cell with vacuum): from 32 s (16 atoms, 12 k-points) to 6.6 min (48 atoms, 4 k-points) on 16 vCPUs, summing to 10 min.", "Together these used 13 vCPU-hours.", "These runs were for 3 cuts of its faces together."]}}